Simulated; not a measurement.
{"formula": "BaIrSb2", "space_group": "R-3m", "property": "electric field gradients and quadrupole couplings", "method": {"name": "r²SCAN+rVV10", "program": "dft", "known_error": "These runs use's own PAW data, which differ from the ground state's."}, "notes": ["The gradients are for atoms at rest. Vzz is the tensor's principal value of largest size. A coupling is the size of eQVzz/h, for the isotope's tabulated quadrupole moment Q (Stone, IAEA, INDC(NDS)-0833, 2021).", "Spin–orbit coupling is left out, which can move the gradients at and beside Ir and Sb. In our tests it moved some heavy elements' by next to nothing, and Bi's in Bi₂Se₃ by over half."], "caution": "Some of these results are doubtful; see the notes after them.", "structure": {"cell": {"a": 4.383, "c": 19.425}, "sites": [["Ba", "3a", 0, 0, 0], ["Ir", "3b", 0, 0, 0.5], ["Sb", "6c", 0, 0, 0.2179]], "relaxed_in": "r²SCAN+rVV10", "starting_structure": "a calculated one from the Alexandria database"}, "values": {"sites": {"Ba": {"Vzz_1e21_V_per_m2": 2.57, "asymmetry": 0.0, "isotope": "137Ba", "quadrupole_coupling_size_MHz": 14.7, "highest_NQR_line_MHz": 7.35}, "Ir": {"Vzz_1e21_V_per_m2": 6.67, "asymmetry": 0.0, "Vzz_axis": "along c", "isotope": "191Ir", "quadrupole_coupling_size_MHz": 132, "highest_NQR_line_MHz": 65.8}, "Sb": {"Vzz_1e21_V_per_m2": 6.49, "asymmetry": 0.0, "isotope": "121Sb", "quadrupole_coupling_size_MHz": 85.2, "highest_NQR_line_MHz": 25.6}}}, "ground_state": {"method": "r²SCAN+rVV10", "program": "dft", "energy_above_hull_meV_per_atom": 90, "magnetic_order": "none"}, "notes_on_the_results": {"notes": ["By Löwdin's projections in the DFT code, Ir's d orbitals hold 8.23 electrons, and dxy + dx²−y² − (dxz + dyz)/2 − dz² is −0.23, with z along the axis of Vzz. These counts move charge from anions to cations, so they compare only between sites with like neighbours, and to about 0.03 electron. A positive imbalance makes Vzz more positive, but uneven p orbitals, which aren't counted, often outweigh it.", "The gradient at Ir is less sure than the known error says.", "At Ba and Sb, a coarser mesh of k-points may change the gradient by up to a quarter, or by 0.04 × 10²¹ V/m² where it is small.", "The remaining notes are on the crystal's structure and ground state.", "The crystal lies 90 meV per atom above another structure of this formula, one from OQMD in space group Cmcm."]}, "run_times": {"this_property": ["r²SCAN+rVV10 single point with electric field gradients (4 atoms, 10,584 k-points): 66 s on 4 vCPUs (Intel Xeon).", "r²SCAN+rVV10 single point with electric field gradients on a coarser k-mesh as a check (4 atoms, 4,000 k-points): 44 s on 4 vCPUs (Intel Xeon).", "r²SCAN+rVV10 single point (4 atoms, 2,048 k-points): 29 s on 4 vCPUs (Intel Xeon).", "Together these used 9.3 vCPU-minutes."]}}